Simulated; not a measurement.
{"formula": "C6H4F2", "space_group": "P2_1/c", "property": "refractive index and optical absorption", "method": {"name": "r²SCAN+rVV10 by independent particles, moved to HSE06's gap, without excitons, local fields, phonons or spin–orbit coupling", "program": "dft", "known_error": "In our tests on three crystals of molecules or rare-gas atoms the refractive index was 6 to 9% too high, partly because their relaxed cells are denser than the measured ones."}, "notes": ["Local fields, which are strong in a molecule or a molecular ion, would lower the index most along its bonds, and can halve the birefringence.", "The onsets rest on HSE06's gap, which is too narrow in such crystals, and leave out excitons, which lower a real edge and so take back much of that error, or reverse it. In our two tests, that gap lay 0.3 and 0.4 eV above the measured edge of absorption.", "Coordinates of k are in the reciprocal axes of the conventional cell.", "The remaining notes are on the crystal's structure and ground state.", "In a crystal of molecules, the gap in r²SCAN+rVV10 was typically 35 to 45% narrower than by G₀W₀ in our tests."], "structure": {"cell": {"a": 5.744, "b": 6.085, "c": 6.877, "beta": 100.75}, "sites": [["C", "4e", 0.0612, 0.204, 0.0896], ["C", "4e", 0.1659, 0.66, 0.5108], ["C", "4e", 0.2314, 0.0398, 0.1005], ["H", "4e", 0.1043, 0.1367, 0.6569], ["H", "4e", 0.4104, 0.0654, 0.1799], ["F", "4e", 0.3314, 0.6792, 0.0245]], "relaxed_in": "r²SCAN+rVV10", "starting_structure": "a measured one from the Crystallography Open Database"}, "values": {"refractive_index_at_long_wavelengths": 1.71, "electronic_permittivity": 2.92, "refractive_index_at_589_nm": 1.75, "refractive_index_at_589_nm_by_polarisation": {"at 15° from c": 1.52, "along b": 1.83, "at 26° from a": 1.86}, "birefringence_at_long_wavelengths": 0.31, "birefringence_at_589_nm": 0.341, "abbe_number": 26, "onset_of_direct_absorption_at_1_per_μm_eV": 5.13, "onset_above_band_gap_eV": 0.13, "onset_of_direct_absorption_at_10_per_μm_eV": 5.26, "direct_absorption_at_589_nm_per_μm": 0, "efficiency_of_an_ideal_solar_cell_0.5_μm_thick_by_direct_absorption_percent": 0.0}, "ground_state": {"method": "r²SCAN+rVV10", "program": "dft", "energy_above_hull_meV_per_atom": 253, "magnetic_order": "none"}, "notes_on_the_results": {"notes": ["Every transition is moved up by 0.85 eV, which makes the least direct gap 5.13 eV, as in HSE06. The band gap in HSE06 is 5.01 eV, and without phonons nothing is absorbed between the two.", "The transition across r²SCAN+rVV10's least direct gap, at the zone-boundary point k = (0.5, 0, 0), is weak: its Kane energy 2|p|²/m is 0.97 eV, as a mean over polarisations. The first transition at that point whose mean Kane energy is 1 eV or more lies 1.00 eV higher.", "Some polarisation reaches 1 per μm at 5.13 eV, and at 5.27 eV all of them do, a spread of 0.14 eV. The first polarisation lies along b and the last at 27° from a, 90° apart.", "Up to 12 eV, the mean ε₂, smoothed by 0.1 eV, has peaks of 4.1 at 5.5 eV, 8.4 at 6.3 eV, 4.3 at 7.0 eV and 1.4 at 11.0 eV.", "The remaining notes are on the crystal's structure and ground state.", "Its volume ends 12% smaller and its cell's b ends 7% shorter than in the measured structure from which it began. The calculation leaves out thermal and zero-point expansion."]}, "run_times": {"this_property": ["HSE06 single point with band energies (24 atoms, 24 k-points, bands at 5 k-points): 10 s on 16 vCPUs (AMD EPYC).", "r²SCAN+rVV10 single point with independent-particle optics (24 atoms, 72 k-points, 36-point k-mesh for the optics, 100 bands, k·p interpolation between the k-points): 15 s on 16 vCPUs (AMD EPYC).", "r²SCAN+rVV10 single point with independent-particle optics (24 atoms, 72 k-points, 1 k-point for the optics, 37 empty bands): 8 s on 16 vCPUs (AMD EPYC).", "Together these used 8.8 vCPU-minutes."]}}